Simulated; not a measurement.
{"formula": "KTlHg2F8", "space_group": "P2/m", "property": "effective masses", "method": {"name": "r²SCAN without spin–orbit coupling or phonons, as the bare bands' conductivity masses, averaged over each edge's carriers at 300 K", "program": "The DFT code and BoltzTraP2 26.3.1", "known_error": "We have no test on bands as narrow as its holes', whose masses depend strongly on the functional, and whose real carriers often hop as small polarons, while in our tests the electrons' masses of 12 semiconductors were 8% off HSE06's."}, "notes": ["A carrier's mass is the harmonic mean over directions.", "The distance to the next band is the least at one k-point, among the states within 0.1 eV of the edge.", "Spin–orbit coupling on its heavy atoms can change the masses markedly.", "Coordinates of k are in the reciprocal axes of the conventional cell.", "The remaining notes are on the crystal's structure and ground state.", "The gap of a halide in r²SCAN is typically 25 to 35% too narrow, by our tests."], "structure": {"cell": {"a": 5.609, "b": 4.231, "c": 7.804, "beta": 94.79}, "sites": [["K", "1a", 0, 0, 0], ["Tl", "1c", 0, 0, 0.5], ["Hg", "2n", 0.486, 0.5, 0.7501], ["F", "2m", 0.2506, 0, 0.3106], ["F", "2m", 0.2508, 0, 0.7332], ["F", "2n", 0.2327, 0.5, 0.5257], ["F", "2n", 0.2692, 0.5, 0.0344]], "relaxed_in": "r²SCAN", "starting_structure": "a calculated one from the Alexandria database"}, "values": {"electron_mass_mₑ": 0.61, "electron_masses_by_direction_mₑ": {"at 25° from [101]": 0.49, "across that direction": 0.7}, "electron_density_of_states_mass_mₑ": 0.62, "effective_density_of_conduction_states_at_300_K_per_cm3": 1.2e+19, "conduction_bottom_at": "Γ", "distance_to_the_next_conduction_band_eV": 2.5, "hole_mass_mₑ": 7.8, "hole_masses_by_direction_mₑ": {"along b": 4.0, "at 9° from [101]": 9.7, "at 24° from a": 33}, "hole_density_of_states_mass_mₑ": 9.5, "effective_density_of_valence_states_at_300_K_per_cm3": 7.4e+20, "valence_top_at": "zone-boundary point k = (0, 0.5, 0.5)", "distance_to_the_next_valence_band_eV": 0.0}, "ground_state": {"method": "r²SCAN", "program": "dft", "energy_above_hull_meV_per_atom": 32, "magnetic_order": "none"}, "run_times": {"this_property": ["r²SCAN single point with band energies (12 atoms, 48 k-points, bands at 84 k-points): 24 s on 4 vCPUs (Intel Xeon).", "r²SCAN single point with band energies, 4 runs (12 atoms, 48 k-points): from 9 s (bands at 163 k-points) to 17 s (bands at 320 k-points) on 16 vCPUs (Intel Xeon), summing to 49 s.", "BoltzTraP2, band interpolation and Boltzmann transport (12 atoms, 3 bands, 506 irreducible k-points): 5 s on 4 vCPUs (AMD EPYC).", "Together these used 15 vCPU-minutes."]}}